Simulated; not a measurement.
{"formula": "Au3Bi4", "space_group": "C2/m", "property": "orbital make-up of the electronic states", "method": {"name": "r²SCAN+rVV10, with Löwdin's projections of the states", "program": "our DFT code", "known_error": "In our tests on 61 crystals, our DFT code and VASP agreed within 0.05 eV on a centre and 1 point on a share nine times in ten, but another choice of orbitals often changes a share by 10 to 60% of itself, and typically moves a centre by 0.1 eV, or by 0.3 for an early metal's d and 0.7 for a metal's p."}, "notes": ["Our DFT code projects the states on free atoms' orbitals, made orthogonal by Löwdin's method, and our own script averages over energy, so counts and shares are approximate.", "A shell's centre is the mean energy of the middle 80% of its filled states, over all its element's atoms, and its marks are the means around their 10% and 90% points. Its count includes its share of the bonds, so a formally empty shell has one too.", "Energies are from the Fermi level, and states are counted down to −12 eV, or −17 for Bi 6s and Bi 6p. A shell may have gaps between its marks, so its centre is a mean and needn't be a level. Weight in a distant band can pull a mark far out, and the centre too.", "Densities of states are of both spins, and are converged to about 5%, except beside narrow peaks and in dips. Those at the Fermi level are averaged over about 0.1 eV, so beside a steep edge they take in its tail.", "The rest of the states lies in shells that aren't named, such as most elements' outer s, or in no orbital, as between the atoms. Most metals' empty p shells aren't projected on, so their neighbours' counts and shares take in part of that weight.", "These states are calculated without spin–orbit coupling, which would split Au 5d and Bi 6p."], "values": {"filled_shells": {"Au 5d": {"electrons_per_atom": 9.6, "centre_eV": -4.88, "lower_mark_eV": -6.0, "upper_mark_eV": -3.4}, "Bi 6s": {"electrons_per_atom": 1.9, "centre_eV": -10.98, "lower_mark_eV": -12.4, "upper_mark_eV": -5.4}, "Bi 6p": {"electrons_per_atom": 3.2, "centre_eV": -2.93, "lower_mark_eV": -6.5, "upper_mark_eV": -0.5}}, "states_at_the_fermi_level_per_eV_per_atom": 0.44, "mean_states_per_eV_per_atom_in_ranges_from_the_fermi_level": {"−1.5 to 0 eV": 0.49, "−0.3 to 0 eV": 0.47, "0 to 0.3 eV": 0.43, "0 to 1.5 eV": 0.46}, "shares_at_the_fermi_level_percent": {"Bi 6p": 77, "Au 5d": 9, "Bi 6s": 4, "the rest": 10}, "states_at_the_fermi_level_per_eV_per_atom_of_its_element": {"Au 5d": 0.095, "Bi 6s": 0.029, "Bi 6p": 0.59}}, "structure": {"cell": {"a": 7.376, "b": 4.238, "c": 12.105, "beta": 101.26}, "sites": [["Au", "2a", 0, 0, 0], ["Au", "4i", 0.1488, 0, 0.4454], ["Bi", "4i", 0.2931, 0, 0.8769], ["Bi", "4i", 0.4443, 0, 0.3281]], "relaxed_in": "r²SCAN+rVV10", "starting_structure": "a calculated one from the Alexandria database"}, "ground_state": {"method": "r²SCAN+rVV10", "program": "our DFT code", "energy_above_hull_meV_per_atom": 23, "magnetic_order": "none"}, "notes_on_the_results": {"notes": ["Within 1.5 eV of the Fermi level the density of states, per eV and atom and averaged over about 0.1 eV, is highest (0.52) at the lower end of that range. Within 1.5 eV of the Fermi level it is lowest (0.43) at +0.20 eV.", "The remaining notes are on the crystal's structure and ground state.", "The crystal's structure is within 0.1 Å of space group R-3m."]}, "run_times": {"this_property": ["Our DFT code, r²SCAN+rVV10 single point with density of states (7 atoms, 300 k-points, 1,944-point k-mesh for the density of states): 39 s on 16 vCPUs (AMD EPYC)."]}}